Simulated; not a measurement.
{"formula": "Fr2CeCuCl6", "space_group": "Fm-3m", "property": "effective masses", "method": {"name": "r²SCAN+U without spin–orbit coupling or phonons, as the bare bands' conductivity masses, averaged over each edge's carriers at 300 K", "program": "The DFT code and BoltzTraP2 26.3.1"}, "notes": ["The distance to the next band is the least at one k-point, among the states within 0.1 eV of the edge.", "A density-of-states mass is that of one band with both spins which would hold as many carriers.", "Spin–orbit coupling on its heavy atoms can change the masses markedly.", "Spin–orbit coupling splits a degenerate valence top, and in our tests on nine cubic crystals made the holes' density-of-states mass 1.8 times lighter.", "The moments are held in their order, which a real crystal may have lost at 300 K. Another order, even of nearly the same energy, can halve or double a heavy mass.", "These masses can depend strongly on the U, and with the same U two codes differed by a quarter in one of our tests. Real carriers in such a crystal may hop as small polarons, which are left out.", "The remaining notes are on the crystal's structure and ground state.", "Nearly all the compounds of Fr from which the hull is built are copies of like elements' compounds, so a missing competing phase is likelier than usual.", "r²SCAN binds monovalent Cu in halides too weakly against divalent Cu and the metal, by 0.3 to 0.5 eV for each Cu atom in our tests against measurement. So it makes the real CuCl, CuBr and CuI unstable, and halides with less Cu too stable.", "In our tests on UO₂, CeO₂ and CeF₃, the gap in r²SCAN+U was about 1 to 3 eV too narrow (against the measured gaps in Chen and Kaltsoyannis, J. Phys. Chem. C 126, 11426, 2022; Lukens et al., Chemical Science, 2023; and Itoh et al., Journal of Luminescence, 2009).", "r²SCAN+U can choose the wrong magnetic order, or give one to a crystal that really has none."], "caution": "Some of these results are doubtful; see the notes after them.", "structure": {"cell": {"a": 10.656}, "sites": [["Fr", "8c", 0.25, 0.25, 0.25], ["Ce", "4a", 0, 0, 0], ["Cu", "4b", 0.5, 0.5, 0.5], ["Cl", "24e", 0.2594, 0, 0]], "relaxed_in": "r²SCAN+U (U = 1 eV on Ce)", "starting_structure": "a guess, made by putting other elements into another crystal's structure, with its cell estimated from like compounds, by learned potentials and a fit to DFT's volumes"}, "values": {"electron_mass_mₑ": 16, "electron_density_of_states_mass_mₑ": 12, "effective_density_of_conduction_states_at_300_K_per_cm3": 1e+21, "conduction_bottom_at": "L", "distance_to_the_next_conduction_band_of_its_spin_eV": 0.0, "distance_to_the_conduction_bottom_of_the_other_spin_eV": 0.9, "hole_mass_mₑ": 3.5, "hole_density_of_states_mass_mₑ": 16, "effective_density_of_valence_states_at_300_K_per_cm3": 1.6e+21, "valence_top_at": "L", "distance_to_the_next_valence_band_of_its_spin_eV": 0.0, "distance_to_the_valence_top_of_the_other_spin_eV": 0.0}, "ground_state": {"method": "r²SCAN+U", "program": "dft", "energy_above_hull_meV_per_atom": 33, "magnetic_order": "ferromagnetic", "kind_of_order_is_decided_in_this_method": false}, "notes_on_the_results": {"notes": ["Two bands of one spin meet at the valence top, to within 5 meV.", "The gap of these bands, 1.56 eV, is well under HSE06's, 3.93, so their edges may be other states than the real ones, or have other shapes.", "The conduction band may be cerium's 4f, which r²SCAN misplaces.", "The remaining notes are on the crystal's structure and ground state.", "The magnetic order is undecided, since the lowest states are too close to rank with confidence."], "on_the_method": {"known_error": "We have no test on magnets or on bands as narrow as its electrons' and holes', whose masses depend strongly on the functional and the U, and whose real carriers often hop as small polarons."}}, "run_times": {"this_property": ["r²SCAN+U single point with band energies, 2 runs (10 atoms, 128 k-points, spin-polarised): 30 s (bands at 1 k-point) and 42 s (bands at 16 k-points) on 4 vCPUs (Intel Xeon).", "r²SCAN+U single point with band energies, 4 runs (10 atoms, 128 k-points, spin-polarised): from 25 s (bands at 84 k-points) to 72 s (bands at 320 k-points) on 16 vCPUs (Intel Xeon), summing to 3.1 min.", "BoltzTraP2, band interpolation and Boltzmann transport (10 atoms, 7 bands, 236 irreducible k-points): 6 s on 4 vCPUs (Intel Xeon).", "Together these used 56 vCPU-minutes."]}}